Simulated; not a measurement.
{"formula": "Cs2Pt3NpS6", "space_group": "Fmmm", "property": "magnetic ground state among collinear orders", "method": {"name": "r²SCAN+rVV10", "program": "dft", "known_error": "On compounds of Ce, Yb and the actinides in our tests, it told rightly whether a magnet has a net moment or is an antiferromagnet in 29 of 41, and gave moments to 30 of 43 that have no magnetic order."}, "notes": ["The moments are spins alone, and a site's is that within a sphere whose radius is about 0.4 of its atom's shortest bond.", "The values with spin–orbit coupling rest on a further run, with no atom moved and the spins started along c. All the others leave it out. A small change in an actinide's spin doesn't show that the coupling matters little.", "A partly filled 5f shell has several states in r²SCAN, and a calculation can end in one that is up to 0.1 eV per atom above the lowest, with another gap and another ranking of the magnetic orders.", "The moments on neptunium are the spins alone, without the orbital moment, which opposes the spin and is usually as large or larger. The real moments on neptunium, and their order, may be quite different, or they may vanish.", "r²SCAN puts the filled 5f levels of neptunium too high and the empty ones too low, so the real gap may be much wider than r²SCAN's.", "With spin–orbit coupling a gap in r²SCAN+rVV10 is usually too narrow, so it needn't be nearer the real one than the gap without."], "caution": "Some of these results are doubtful; see the notes after them.", "values": {"magnetic_order": "antiferromagnetic", "kind_of_order_is_decided_in_this_method": true, "net_moment_μB_per_formula_unit": 0.0, "site_moments_μB": {"Np": [2.91, -2.91]}, "with_spin_orbit": {"sizes_of_spin_moments_μB": {"Np": 2.74}}, "without_it_on_the_same_k_points": {"sizes_of_spin_moments_μB": {"Np": 2.91}}, "list_of_orders": [{"order": "spins opposed in all of the Np–Np pairs at 5.57 Å, all at 5.80 Å and none at 7.95 Å", "energy_meV_per_magnetic_atom": -4.9}, {"order": "the ground state's order (spins opposed in all of the Np–Np pairs at 5.57 Å, all at 5.80 Å and all at 7.95 Å)", "energy_meV_per_magnetic_atom": -4.9}, {"order": "spins opposed in half of the Np–Np pairs at 5.57 Å, all at 5.80 Å and half at 7.95 Å", "energy_meV_per_magnetic_atom": -4.0}, {"order": "spins opposed in none of the Np–Np pairs at 5.57 Å, all at 5.80 Å and all at 7.95 Å", "energy_meV_per_magnetic_atom": -3.3}, {"order": "parallel spins", "energy_meV_per_magnetic_atom": 0}]}, "structure": {"cell": {"a": 9.731, "b": 14.958, "c": 17.008}, "sites": [["Cs", "8f", 0.25, 0.25, 0.25], ["Cs", "8h", 0, 0.1975, 0], ["Pt", "8g", 0.3317, 0, 0], ["Pt", "16n", 0.1649, 0, 0.1594], ["Np", "8i", 0, 0, 0.3294], ["S", "16m", 0, 0.1068, 0.1974], ["S", "32p", 0.1894, 0.1068, 0.4]], "relaxed_in": "r²SCAN+rVV10", "starting_structure": "a guess, made by putting other elements into another crystal's structure, and relaxing or resizing it with learned potentials"}, "ground_state": {"method": "r²SCAN+rVV10", "program": "dft", "energy_above_hull_meV_per_atom": 0}, "notes_on_the_results": {"notes": ["By their coarse meshes of k-points, the list's energies can be several meV off.", "Spins are opposed in all of the Np–Np pairs at 5.57 Å and in all at 5.80 Å. The spins form alternating (001) layers, 2.7 to 5.8 Å apart.", "This is the lowest state found from 11 collinear starts. The list's distances and energies, per Np, are from rougher runs with fewer k-points, on the structure relaxed from parallel spins. With the full k-points, and relaxed only where that promised a gain, this state lies 4.9 meV per Np below parallel spins. Relaxing this order promised next to no gain, so its structure is the one to which the parallel start relaxed. The list leaves out further states, from −3.3 up."]}}